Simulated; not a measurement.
{"formula": "Ba2SnSb2", "space_group": "Cmc2_1", "property": "Bader charges", "method": {"name": "r²SCAN+rVV10, with Bader's analysis of the density", "program": "our DFT code", "known_error": "In our tests on over 100 crystals, our DFT code's and VASP's mean charges of an element differed by 0.01 e in the median, and by about 0.3 e at most, in perchlorates, where our DFT code's match a calculation with all the electrons."}, "notes": ["Sites are numbered by element in the order of the structure's list, and are given only where an element's atoms differ by 0.05 e or more.", "A Bader charge is not an oxidation state: in a salt it's usually smaller, and in an alloy it also counts how the atoms share the space.", "Our own script averages the atoms' charges, and gives any maximum of the density on a bond between two like atoms of a non-metal or metalloid to those atoms.", "The values leave out spin–orbit coupling."], "caution": "The crystal's structure or ground state is in some doubt; see the notes after the results.", "structure": {"cell": {"a": 4.597, "b": 22.332, "c": 7.39}, "sites": [["Ba", "4a", 0, 0.033, 0], ["Ba", "4a", 0, 0.1961, 0.3163], ["Sn", "4a", 0, 0.3924, 0.2031], ["Sb", "4a", 0, 0.1843, 0.7979], ["Sb", "4a", 0, 0.4197, 0.8265]], "relaxed_in": "r²SCAN+rVV10", "starting_structure": "a calculated one from the Alexandria database"}, "values": {"mean_charges_e": {"Ba": 1.28, "Sn": -0.07, "Sb": -1.25}, "charges_of_unlike_sites_e": {"Sb1": -1.12, "Sb2": -1.37}, "mean_basin_volumes_Å3": {"Ba": 30.1, "Sn": 34.1, "Sb": 47.6}}, "ground_state": {"method": "r²SCAN+rVV10", "program": "our DFT code", "energy_above_hull_meV_per_atom": 3, "magnetic_order": "none"}, "notes_on_the_results": {"notes": ["The remaining notes are on the crystal's structure and ground state.", "In r²SCAN+rVV10, a gap as narrow as this crystal's is often half the real one, or less."]}, "run_times": {"this_property": ["Our DFT code, r²SCAN+rVV10 single point with Bader charges (10 atoms, 135 k-points): 42 s on 4 vCPUs (AMD EPYC)."]}}